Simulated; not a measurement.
{"formula": "Ag3BO3", "space_group": "R-3c", "property": "point defect", "of": {"defect": "B vacancy"}, "method": {"name": "HSE06 supercell at one k-point, with the atoms held where r²SCAN left them after a search in PBEsol, and corrected for its size", "program": "VASP 6.6.1, with our DFT code for the band gap and the permittivities, and pydefect 0.10.1 for the correction", "known_error": "This sort of defect wasn't checked systematically, but donors' levels deeper than 0.1 eV were 0.3 eV from measured ones on average, and anion vacancies' 0.5 eV; it binds localised holes less deeply than our study in r²SCAN, by up to 2 eV in the widest gaps."}, "notes": ["Charges from +3 to −3 were calculated, in a supercell of 56 atoms whose images lie 9.9 Å apart. There, at one mean-value k-point, away from Γ, VASP relaxed 43 defect structures with PBEsol, and then, with r²SCAN, the best at each charge that the defect held. A relaxation stops, often at its first step in the second functional, once it is predicted to gain under 4 meV more in the first or 8 meV in the second, and that gain is counted. One that runs out of steps may have up to 50 meV left. The size correction (after Kumagai and Oba) uses a static permittivity of 9.0 to 14.2 by axis.", "Only the nearest neighbours are listed, so longer bonds may be left out.", "The remaining notes are on the crystal's structure and ground state.", "r²SCAN puts Cu's and Ag's filled d levels too high, so such a compound's gap is typically 0.8 to 1.5 eV too narrow, and can close."], "caution": "Some of these results are doubtful; see the notes after them.", "values": {"host_band_gap_eV": 2.21, "stable_charges": [1, 0, -1, -3], "further_charges_may_be_stable": true, "transition_levels": [{"charges": "+1/0", "above_valence_band_eV": 1.24, "below_conduction_band_eV": 0.97}, {"charges": "0/-1", "above_valence_band_eV": 1.37, "below_conduction_band_eV": 0.85}, {"charges": "-1/-3", "above_valence_band_eV": 2.04, "below_conduction_band_eV": 0.17}]}, "structure": {"cell": {"a": 9.93, "c": 13.399}, "sites": [["Ag", "36f", 0.0025, 0.4945, 0.1232], ["B", "12c", 0, 0, 0.1252], ["O", "36f", 0.0093, 0.143, 0.1247]], "relaxed_in": "r²SCAN", "starting_structure": "a measured one from the Crystallography Open Database"}, "ground_state": {"method": "r²SCAN", "program": "our DFT code", "energy_above_hull_meV_per_atom": 0, "magnetic_order": "none"}, "notes_on_the_results": {"notes": ["VASP then ran HSE06 on seven of the defect's structures and on the perfect cell, with the atoms held. Those are the states that were stable in r²SCAN or might become so, and the hybrid hasn't tested any other charge. The valence-band top is the perfect cell's highest level, moved by r²SCAN's step from its k-point to the true top, and the gap of 2.2 eV is HSE06's by our DFT code.", "A hybrid can put a charge's structures and spins in another order than r²SCAN does, and tends to favour bonds between anions. So any other one that r²SCAN had relaxed was to be repeated too, if by r²SCAN's differences of energy it would come within 0.2 eV of being stable in HSE06, within 0.5 eV at a charge that HSE06 hadn't yet run, or within 0.8 eV where it has more such bonds than r²SCAN's choice. That added four runs, at a charge of +1, 0 and −1. For the charge of +1, a state with one more such bond and no unpaired electron lies 0.45 eV below the first one that HSE06 ran, and takes its place. r²SCAN had put it about as low as its own choice.", "As the Fermi level rises through the gap, the defect's charge goes from +1 to 0, then −1, then −3. (+1/0) lies 1.24 eV above the valence-band top and 0.97 eV below the conduction-band bottom. (0/−1) lies 1.37 eV above the valence-band top and 0.85 eV below the conduction-band bottom. (−1/−3) lies 2.04 eV above the valence-band top and 0.17 eV below the conduction-band bottom. It takes more than one electron at once, but there the charge −2 lies 0.06 eV higher, so near that a negative U isn't shown.", "Counting from the valence-band top, the study from r²SCAN's energies, in the same gap, has (+2/+1) at 0.35 eV; (+1/0) at 0.94 eV; (0/−1) at 1.43 eV; (−1/−2) at 1.89 eV; (−2/−3) at 2.07 eV. That study's energy at a charge of −2 isn't plain r²SCAN's, whose self-interaction tends to spread a carrier. The trapped hole's energy is taken from its orbital, as calculated in the same structure without that carrier.", "At a charge of −3, its 3 nearest O (at first 1.38 Å away) move about 0.4 Å outwards. At a charge of −1, its 3 nearest O (at first 1.38 Å away) move by up to 0.5 Å outwards and 0.3 Å inwards, and two O have formed a bond of 1.49 Å. At a charge of 0, with one unpaired electron and 76% of the atoms' spin on two O, one O atom nearby moves 1.3 Å, and then has 1 O at 1.38 Å, while one other O atom moves 0.7 Å. At a charge of +1, one O atom nearby moves 1.4 Å, into the empty site, and then has 2 O at 1.46 Å.", "At a charge of +2, HSE06 leaves a force of 1.4 eV/Å, net of any in the perfect cell, on an atom of a localised state that misses being stable by 0.02 eV, so that state might gain up to some tenths of an eV by relaxing. With self-interaction taken out, the study in r²SCAN traps a hole 2.07 eV from the valence-band top, at a charge of −2. Methods can differ by half an eV or more on such a carrier, even on one structure.", "At a charge of +1 and 0 at least one starting structure didn't settle, or rearranged the whole cell, and is left out. At a charge of −1 or above, the vacancy's holes can bond the anions around it in many ways. So further starting structures brought those anions together, or moved one towards the empty site. The most promising new structures, if any, were also relaxed in r²SCAN, and count where it finds them clearly lower. A still lower one isn't ruled out. That near the conduction-band bottom, and at so high a charge, (−1/−3) may not lie in the gap at all, given the error of the correction for the cell's size.", "The charge 0 is stable by only 0.07 eV, which is within this method's error, so it may not be stable at all."]}, "run_times": {"this_property": ["Our DFT code, r²SCAN single point (28 atoms, 32 k-points): 12 s on 4 vCPUs (AMD EPYC).", "Our DFT code, HSE06 single point with band energies (28 atoms, 50 k-points, bands at 2 k-points): 3.4 min on 16 vCPUs (AMD EPYC).", "Our DFT code, r²SCAN single point with band energies (28 atoms, 54 k-points, bands at 4 k-points): 17 s on 4 vCPUs (AMD EPYC).", "Our DFT code, r²SCAN DFPT Γ-point phonons, permittivity and Born charges with their ground state (28 atoms, 80 k-points, further k-points of its own for the field's response): 3.0 min on 16 vCPUs (AMD EPYC).", "pydefect, finite-size charge corrections, 64 runs: 2 to 6 s each on 4 vCPUs, summing to 3.2 min.", "Its runs, timed or not, include those on the perfect crystal, and the semilocal search for the defect's structures."]}}